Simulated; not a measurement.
{"film": "porous organosilicate glass (SiCOH) with two methyl groups to three Si", "guest": "Mo", "method": "Plane-wave PAW DFT in our DFT code, at Γ, in fixed periodic cells with one added atom of the guest. Many starts were proposed by a learned potential, and r²SCAN found every structure here, with a cutoff of 330 eV, coarse grids and a held total spin. Energies are single points at those structures, with a free spin and the program's search for lower electronic states, in r²SCAN, r²SCAN+rVV10 and PBEsol at 570 eV, and in HSE06 and DD-PBE0 at 510 eV. (The cutoffs are smooth, and the program's warnings quote their upper ends, 10% higher.) Another method may prefer another site, spin or path than r²SCAN's. DD-PBE0 is PBE0 with 1/ε∞ of exact exchange, here 0.54. A full shell with a wide gap was tested for a magnetic state only in r²SCAN. There is no spin–orbit coupling, and no thermal or zero-point term. A cell's highest filled and lowest empty Kohn–Sham levels are given where they lie at the guest, shifted for its images, which can put them outside the gap.", "cells": "The film is modelled by 5 periodic cells, with no surface, which were chosen from 12 for a low energy and a wide gap. Each was built from chosen groups, with no dangling bond, by Wooten, Winer and Weaire's bond switching on our own rough springs, at a chosen 1.12 g/cm³ and around a pore about 1 nm wide, so its chemistry is assumed, and a deposited film has more defects. The learned potential PET-MAD-S 1.6 then relaxed each, with or without a brief anneal, and kept whichever of 50 or more local disturbances lowered it, and r²SCAN+rVV10 relaxed it to zero stress. This record uses 3 of them.", "check_against_measurements": "We found no measured energy of solution or charge level to check these against. Ten ions' bonds in silica, two silicate glasses and As₂Se₃ were a mean of 3.7% from those in X-ray absorption, and mostly too long, which missed our mark of 3%. The measured ions have compensating charges nearby, which these lack, and six are in a glass of another composition.", "known_errors": "Cells scatter by a median 0.14 eV, and in 10 trials another seed's first search moved the stablest energy by a mean of 0.15 eV (each about 6% of a typical one), and at worst by 0.65 eV. In cells four times as large, 9 energies at charge +1 moved by a mean of 0.02 eV (about 1%), 16 at +2 by 0.10 eV (2%), and 10 at higher charges by 0.25 eV (5%), and at worst by 0.53 eV. About a tenth of charged sites have a potential that is centred away from the guest, and can be further off. VASP's r²SCAN, at the same structures, differed from 21 energies of solution by a mean of 0.04 eV (1.5%). A search twice as hard found a site over 0.1 eV lower for 16 of 81 charges, and ended that much higher for 3. Real films have rarer and deeper sites, and other defects, than a few small cells do, and their density may differ.", "film_alone": {"atoms_in_a_cell": {"Si": 27, "C": 18, "O": 45, "H": 54}, "density_g_per_cm3": 1.29, "r²SCAN_permittivity_at_Γ_as_a_median_of_three_cells": {"static": 2.59, "optical": 1.85}, "gap_at_Γ_eV": {"r²SCAN": 6.39, "r²SCAN+rVV10": 6.26, "PBEsol": 5.65, "HSE06": 7.02, "DD-PBE0": 10.24}}, "definitions": "An energy of solution is that of moving one atom from its own crystal (bcc Mo, relaxed in each semilocal method on a dense mesh), or from the vacuum, to the lowest site found in a cell. Any electrons go to or from the middle of that method's gap. A real contact sets another Fermi level, and each eV higher adds the charge × 1 eV, so a negative energy needn't mean that the metal dissolves. A charge is the whole cell's, and needn't be the guest's oxidation state. Its images are corrected by Kumagai and Oba's scheme. Charges from 0 to +2 were tried. A learned potential relaxed over 100 starts in a cell, in its voids and its bonds, and at each charge r²SCAN relaxed the lowest few and some others. The guest replaces no atom, so a slow reaction with the film could end lower. A charge has values only if r²SCAN leaves no loose electron, hole or spin in the film in at least half of the cells, though the film's own bonds may take up or give a pair of electrons. A level under 0 or over the gap lies in a band. Two of the film's atoms count as bonded up to 0.33 Å over their covalent radii's sum, unless both are Si, Ge, B or P and they share two or more N, O or C neighbours. A bond is listed as broken or made only if their distance also changes by over 0.5 Å, and a metal's contacts with metals, Si or Ge aren't listed.", "stablest_charge_at_mid-gap": {"r²SCAN": "+1", "r²SCAN+rVV10": "+1", "PBEsol": "+1", "HSE06": "+1", "DD-PBE0": "+1"}, "its_mean_energy_of_solution_eV": {"from_its_crystal": {"r²SCAN": 4.46, "r²SCAN+rVV10": 4.44, "PBEsol": 5.15}, "from_the_free_atom": {"r²SCAN": -1.16, "r²SCAN+rVV10": -1.55, "PBEsol": -1.97, "HSE06": -1.23, "DD-PBE0": -1.47}}, "references'_moments_μB": {"the_free_atom": 6.0}, "mean_charge_levels_over_the_valence_edge_eV": {"r²SCAN": {"+2/+1": 1.58, "+1/0": 3.43}, "r²SCAN+rVV10": {"+2/+1": 1.6, "+1/0": 3.46}, "PBEsol": {"+2/+1": 1.13, "+1/0": 3.38}, "HSE06": {"+2/+1": 2.44, "+1/0": 4.1}, "DD-PBE0": {"+2/+1": 4.84, "+1/0": 6.13}}, "methods_agree_on": {"the_stablest_charge": true, "the_sign_from_its_crystal": true, "the_sign_from_the_free_atom": true}, "by_charge": {"0": {"mean_from_its_crystal_eV": {"r²SCAN": 4.69, "r²SCAN+rVV10": 4.78, "PBEsol": 5.71}, "mean_from_the_free_atom_eV": {"r²SCAN": -0.92, "r²SCAN+rVV10": -1.21, "PBEsol": -1.41, "HSE06": -0.64, "DD-PBE0": -0.45}, "r²SCAN_lowest_sites": {"cell 1": {"from_its_crystal_eV": 4.63, "film's_bonds_changed": {"broken": {"C–H": 1}}, "neighbours_Å": "H 1.73, C 2.20, O 2.44, O 2.52", "guest's_Bader_charge_e": 1.01, "cell's_moment_μB": 4.0, "guest's_Hirshfeld_moment_μB": 3.61, "highest_filled_level": {"over_the_film's_valence_edge_eV": 3.34, "share_on_the_guest": 0.74}, "atoms_within_3.6_Å_of_the_guest_xyz": "H -0.48 -1.64 -0.28; C -2.05 0.65 -0.48; O 2.19 -0.73 0.81; O 0.94 2.32 0.34; H -2.69 0.15 0.26; H -2.33 0.26 -1.46; H 0.02 1.06 -2.96; O 2.91 1.16 -0.85; H -0.05 -2.59 2.07; Si -2.23 2.44 -0.39; H 0.05 1.37 3.13; Si 0.02 3.15 1.45; Si 3.49 0.03 0.15; O -1.52 3.01 0.99; Si 2.27 2.63 -0.58; Si 2.24 -1.75 2.13"}, "cell 2": {"from_its_crystal_eV": 4.73, "film's_bonds_changed": {"broken": {"C–H": 1}}, "neighbours_Å": "H 1.73, C 2.18, O 2.40, O 2.49", "guest's_Bader_charge_e": 0.99, "cell's_moment_μB": 4.0, "guest's_Hirshfeld_moment_μB": 3.6, "highest_filled_level": {"over_the_film's_valence_edge_eV": 3.4, "share_on_the_guest": 0.77}, "atoms_within_3.6_Å_of_the_guest_xyz": "H -0.43 -1.32 -1.03; C 1.33 -1.27 1.16; O -0.64 2.07 -1.04; O -0.01 2.06 1.40; H 2.34 -0.95 0.86; H 1.22 -2.31 0.86; Si -0.42 3.12 0.21; Si 1.10 -1.08 2.95; H -2.49 -1.75 1.54; O 0.68 0.47 3.34; H -0.03 -1.34 -3.19; H -2.50 -0.22 2.42; Si 0.62 2.00 2.92"}, "cell 3": {"from_its_crystal_eV": 4.71, "film's_bonds_changed": {"broken": {"C–H": 1}}, "neighbours_Å": "H 1.71, C 2.18, O 2.49, O 2.61", "guest's_Bader_charge_e": 1.0, "cell's_moment_μB": 4.0, "guest's_Hirshfeld_moment_μB": 3.63, "highest_filled_level": {"over_the_film's_valence_edge_eV": 3.13, "share_on_the_guest": 0.76}, "atoms_within_3.6_Å_of_the_guest_xyz": "H -0.25 0.77 -1.51; C 2.04 -0.54 -0.55; O -2.34 0.80 0.29; O 1.20 -1.15 2.01; H 2.62 0.36 -0.78; H 2.07 -1.21 -1.41; Si 2.53 -1.35 0.97; H 0.62 2.31 2.10; O -2.22 -0.99 2.12; H -0.63 3.21 -0.72; Si -2.87 0.45 1.79; Si -2.75 1.96 -0.84"}}}, "+1": {"mean_from_its_crystal_eV": {"r²SCAN": 4.46, "r²SCAN+rVV10": 4.44, "PBEsol": 5.15}, "mean_from_the_free_atom_eV": {"r²SCAN": -1.16, "r²SCAN+rVV10": -1.55, "PBEsol": -1.97, "HSE06": -1.23, "DD-PBE0": -1.47}, "r²SCAN_lowest_sites": {"cell 1": {"from_its_crystal_eV": 4.28, "charge_correction_in_that_eV": 0.51, "film's_bonds_changed": {"broken": {"C–H": 1}}, "neighbours_Å": "H 1.70, C 2.16, O 2.19, O 2.20, O 2.51, O 2.57", "guest's_Bader_charge_e": 1.48, "cell's_moment_μB": 3.0, "guest's_Hirshfeld_moment_μB": 2.61, "highest_filled_level": {"over_the_film's_valence_edge_eV": 1.06, "share_on_the_guest": 0.74}, "lowest_empty_level": {"over_the_film's_valence_edge_eV": 3.97, "share_on_the_guest": 0.66}, "atoms_within_3.6_Å_of_the_guest_xyz": "H -0.07 1.10 1.29; C -2.13 0.22 -0.22; O -0.27 1.42 -1.64; O 0.36 -1.89 1.07; O 0.57 -1.95 -1.47; O 2.44 -0.40 -0.72; H -2.57 -0.68 -0.67; H -2.66 0.46 0.70; Si -1.95 1.60 -1.40; Si 1.90 -1.16 -2.06; Si 0.47 -3.01 -0.19; Si 0.93 1.54 -2.78; O 2.92 0.75 1.49; O 1.39 -0.01 -3.06; Si 0.63 -2.03 2.74"}, "cell 2": {"from_its_crystal_eV": 4.44, "charge_correction_in_that_eV": 0.5, "film's_bonds_changed": {"broken": {"C–H": 1}}, "neighbours_Å": "H 1.70, C 2.16, O 2.20, O 2.24, O 2.42, O 2.58", "guest's_Bader_charge_e": 1.51, "cell's_moment_μB": 3.0, "guest's_Hirshfeld_moment_μB": 2.63, "highest_filled_level": {"over_the_film's_valence_edge_eV": 0.86, "share_on_the_guest": 0.74}, "lowest_empty_level": {"over_the_film's_valence_edge_eV": 3.7, "share_on_the_guest": 0.67}, "atoms_within_3.6_Å_of_the_guest_xyz": "H -0.29 1.08 -1.27; C 0.26 -1.63 -1.39; O -2.01 -0.82 -0.33; O 1.90 1.08 0.49; O -0.26 2.06 1.23; O 0.52 -1.94 1.62; H 0.36 -1.25 -2.41; H 1.08 -2.32 -1.17; Si -1.40 -2.26 -0.99; Si 1.24 2.59 0.83; O -2.66 1.06 1.27; Si -3.35 -0.03 0.29; Si -1.86 2.48 1.41; Si 3.34 0.30 0.90; O -1.38 -3.24 0.31; O 2.88 -0.91 1.87"}, "cell 3": {"from_its_crystal_eV": 4.65, "charge_correction_in_that_eV": 0.51, "film's_bonds_changed": {"broken": {"C–H": 1}}, "neighbours_Å": "H 1.68, C 2.15, O 2.18, O 2.20, O 2.43, O 2.58", "guest's_Bader_charge_e": 1.47, "cell's_moment_μB": 3.0, "guest's_Hirshfeld_moment_μB": 2.59, "highest_filled_level": {"over_the_film's_valence_edge_eV": 0.93, "share_on_the_guest": 0.71}, "lowest_empty_level": {"over_the_film's_valence_edge_eV": 3.84, "share_on_the_guest": 0.65}, "atoms_within_3.6_Å_of_the_guest_xyz": "H 0.16 1.50 0.75; C -0.44 1.25 -1.69; O 1.92 0.28 -0.99; O -1.69 -0.62 1.26; O 0.64 -0.88 2.17; O -0.07 -2.47 -0.72; H -0.93 0.70 -2.50; H -1.02 2.13 -1.44; Si 1.34 1.52 -2.00; Si -0.83 -1.55 2.35; Si 2.95 -1.01 -0.78; O 2.81 -1.38 0.79; Si 2.31 -0.82 2.24; Si -3.25 0.04 1.18"}}}, "+2": {"mean_from_its_crystal_eV": {"r²SCAN": 6.07, "r²SCAN+rVV10": 5.97, "PBEsol": 6.84}, "mean_from_the_free_atom_eV": {"r²SCAN": 0.46, "r²SCAN+rVV10": -0.01, "PBEsol": -0.27, "HSE06": -0.15, "DD-PBE0": -1.19}, "r²SCAN_lowest_sites": {"cell 1": {"from_its_crystal_eV": 6.06, "charge_correction_in_that_eV": 2.04, "film's_bonds_changed": "none", "neighbours_Å": "O 2.15, O 2.16, O 2.21, O 2.24", "guest's_Bader_charge_e": 1.47, "cell's_moment_μB": 4.0, "guest's_Hirshfeld_moment_μB": 3.49, "highest_filled_level": {"over_the_film's_valence_edge_eV": -1.05, "share_on_the_guest": 0.75}, "lowest_empty_level": {"over_the_film's_valence_edge_eV": 2.04, "share_on_the_guest": 0.75}, "atoms_within_3.6_Å_of_the_guest_xyz": "O 0.89 -1.85 0.64; O 0.04 -0.23 -2.15; O -0.22 -0.26 2.18; O -0.27 1.95 -1.06; Si -0.85 1.17 -2.44; H 2.65 1.12 -0.06; Si 0.31 -1.85 2.21; H 1.81 1.86 1.33; C 2.24 2.05 0.34; O 2.07 -1.72 -1.66; Si 1.10 2.94 -0.81; H -2.93 0.52 -1.31; Si 2.19 -2.46 -0.24; Si 1.27 -1.09 -2.93; O -1.91 -3.04 -0.21"}, "cell 2": {"from_its_crystal_eV": 5.84, "charge_correction_in_that_eV": 2.05, "film's_bonds_changed": "none", "neighbours_Å": "O 2.17, O 2.20, O 2.22, O 2.24", "guest's_Bader_charge_e": 1.47, "cell's_moment_μB": 4.0, "guest's_Hirshfeld_moment_μB": 3.47, "highest_filled_level": {"over_the_film's_valence_edge_eV": -1.12, "share_on_the_guest": 0.73}, "lowest_empty_level": {"over_the_film's_valence_edge_eV": 2.03, "share_on_the_guest": 0.74}, "atoms_within_3.6_Å_of_the_guest_xyz": "O -0.73 -1.98 0.48; O 0.46 2.02 -0.73; O 1.76 -0.71 1.15; O -1.70 0.89 -1.16; Si -1.15 2.46 -0.86; O 1.48 -2.37 -0.79; H -1.91 0.24 2.27; H 0.11 1.37 2.71; H 1.12 -0.47 -2.82; Si -0.01 -3.01 -0.63; Si 2.62 -1.83 0.23; O 2.73 1.06 -1.46; O -1.61 2.83 0.63; Si -2.02 -2.15 1.61; Si 1.80 -0.46 2.84; Si 1.98 2.48 -1.34; C -2.01 -0.73 2.77; C 1.12 1.23 3.10"}, "cell 3": {"from_its_crystal_eV": 6.32, "charge_correction_in_that_eV": 1.93, "film's_bonds_changed": "none", "neighbours_Å": "O 2.15, O 2.15, O 2.17, O 2.21", "guest's_Bader_charge_e": 1.45, "cell's_moment_μB": 4.0, "guest's_Hirshfeld_moment_μB": 3.53, "highest_filled_level": {"over_the_film's_valence_edge_eV": -1.33, "share_on_the_guest": 0.76}, "lowest_empty_level": {"over_the_film's_valence_edge_eV": 1.92, "share_on_the_guest": 0.73}, "atoms_within_3.6_Å_of_the_guest_xyz": "O 1.23 1.69 -0.48; O 0.51 -1.31 -1.62; O -0.22 1.57 1.47; O -1.20 -1.86 0.03; Si -0.89 -2.21 -1.57; Si 0.75 2.72 0.77; O 2.79 -0.20 -1.31; Si 2.81 1.39 -1.04; Si 2.15 -1.49 -2.05; O -2.77 -0.83 1.74; H -2.95 1.15 -1.24; H 0.32 0.84 -3.36; Si -0.69 1.42 3.11; Si -2.40 -2.29 1.17; O -1.99 -1.53 -2.49; H -0.41 -1.01 3.39"}}}}, "doubts": ["The cells are too small for a higher charge, which may be stabler."], "run_times": ["the guest's starting places, by geometry alone, 3 runs: 21 to 23 s each on 4 vCPUs (Intel Xeon).", "relaxations with a learned potential, and not DFT, 18 runs (145 atoms): 4 to 61 s each on one shared H100.", "relaxations at each charge, in r²SCAN at the searches' cutoff, in our DFT code, 3 runs (145 atoms): 215 to 259 s each on one H200.", "single points in r²SCAN, then r²SCAN+rVV10, then PBEsol, with the search for lower states, in our DFT code, 12 runs (144 to 145 atoms): 53 to 991 s each on 8 vCPUs (AMD EPYC, Intel Xeon).", "single points in HSE06, then DD-PBE0, with the search for lower states, in our DFT code, 4 runs (144 to 145 atoms): 16 to 46 s each on one H200.", "relaxations at each charge, in r²SCAN at the searches' cutoff, in our DFT code (145 atoms): 2,481 s on 4 vCPUs (Intel Xeon).", "single points in HSE06, then DD-PBE0, with the search for lower states, in our DFT code, 2 runs (145 atoms): 43 to 47 s each on one H100.", "single points in HSE06, then DD-PBE0, with the search for lower states, in our DFT code, 6 runs (145 atoms): 1,117 to 3,582 s each on 16 vCPUs (AMD EPYC, Intel Xeon).", "relaxations of the film with the guest taken out, in r²SCAN at the searches' cutoff, in our DFT code, 3 runs (144 atoms): 233 to 729 s each on 4 vCPUs (AMD EPYC, Intel Xeon).", "single points in r²SCAN, with the search for lower states, in our DFT code, 2 runs (144 atoms): 69 s each on 8 vCPUs (AMD EPYC, Intel Xeon).", "the free atom in r²SCAN, in our DFT code (1 atoms): 24 s on 8 vCPUs (AMD EPYC).", "the free atom in r²SCAN+rVV10, in our DFT code (1 atoms): 32 s on 8 vCPUs (AMD EPYC).", "the free atom in PBEsol, in our DFT code (1 atoms): 15 s on 8 vCPUs (AMD EPYC).", "the free atom in HSE06, in our DFT code (1 atoms): 23 s on 8 vCPUs (AMD EPYC).", "the free atom in DD-PBE0, in our DFT code (1 atoms): 59 s on 8 vCPUs (AMD EPYC).", "the guest's own crystal, relaxed in r²SCAN, in our DFT code (1 atoms): 11 s on 8 vCPUs (AMD EPYC).", "the guest's own crystal, relaxed in r²SCAN+rVV10, in our DFT code (1 atoms): 14 s on 8 vCPUs (AMD EPYC).", "the guest's own crystal, relaxed in PBEsol, in our DFT code (1 atoms): 8 s on 8 vCPUs (AMD EPYC)."]}